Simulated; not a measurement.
{"formula": "Gd2H2ICl3", "space_group": "P3m1", "property": "orbital make-up of the electronic states", "method": {"name": "r²SCAN+rVV10, with Löwdin's projections of the states", "program": "our DFT code", "known_error": "In our tests on 61 crystals, our DFT code and VASP agreed within 0.05 eV on a centre and 1 point on a share nine times in ten, but another choice of orbitals often changes a share by 10 to 60% of itself, and typically moves a centre by 0.1 eV, or by 0.3 for an early metal's d and 0.7 for a metal's p."}, "notes": ["Our DFT code projects the states on free atoms' orbitals, made orthogonal by Löwdin's method, and our own script averages over energy, so counts and shares are approximate.", "A shell's centre is the mean energy of the middle 80% of its filled states, over all its element's atoms, and its marks are the means around their 10% and 90% points. Its count includes its share of the bonds, so a formally empty shell has one too.", "r²SCAN puts Gd's filled 4f states about 3 eV too high, and its empty ones too low.", "Energies are from the valence-band top, and states are counted down to −12 eV, or −17 for Gd 5d, I 5p and Cl 3p. A shell may have gaps between its marks, so its centre is a mean and needn't be a level. Weight in a distant band can pull a mark far out, and the centre too.", "The shares of the highest filled and the lowest empty state are means over any states that are degenerate with them. Those within 0.3 eV can differ, since a flatter band nearby can outweigh that state.", "The rest of the states lies in shells that aren't named, such as most elements' outer s, or in no orbital, as between the atoms. Most metals' empty p shells aren't projected on, so their neighbours' counts and shares take in part of that weight.", "The d shell of Gd is wide enough to take in part of the neighbours' states, so its weight in the filled states can be too high.", "These states are calculated without spin–orbit coupling, which would split Gd 4f and I 5p.", "The remaining notes are on the crystal's structure and ground state.", "The gap of a halide in r²SCAN+rVV10 is typically 25 to 35% too narrow, by our tests.", "With spin–orbit coupling a gap in r²SCAN+rVV10 is usually too narrow, so it needn't be nearer the real one than the gap without.", "r²SCAN+rVV10 can choose the wrong magnetic order, or give one to a crystal that really has none."], "values": {"filled_shells": {"Gd 5d": {"electrons_per_atom": 1.9, "centre_eV": null, "lower_mark_eV": null, "upper_mark_eV": -1.2}, "Gd 4f": {"electrons_per_atom": 7.1, "centre_eV": -4.3, "lower_mark_eV": -4.6, "upper_mark_eV": -3.9}, "H 1s": {"electrons_per_atom": 1.2, "centre_eV": -2.64, "lower_mark_eV": -4.8, "upper_mark_eV": -1.1}, "I 5p": {"electrons_per_atom": 5.2, "centre_eV": -1.66, "lower_mark_eV": -3.4, "upper_mark_eV": -0.5}, "Cl 3p": {"electrons_per_atom": 5.4, "centre_eV": -3.33, "lower_mark_eV": -4.5, "upper_mark_eV": -2.2}}, "shares_within_0.3_eV_of_the_valence_band_top_percent": {"I 5p": 81, "Gd 5d": 13, "H 1s": 2, "Gd 4f": 1, "Cl 3p": 1, "the rest": 1}, "shares_within_0.3_eV_of_the_conduction_band_bottom_percent": {"Gd 4f": 97, "Gd 5d": 2, "Cl 3p": 1, "the rest": 1}, "shares_of_the_highest_filled_state_percent": {"I 5p": 83, "Gd 5d": 15, "Gd 4f": 1, "the rest": 1}, "shares_of_the_lowest_empty_state_percent": {"Gd 4f": 94, "Gd 5d": 4, "the rest": 2}}, "structure": {"cell": {"a": 3.849, "c": 13.543}, "sites": [["Gd", "1a", 0, 0, 0], ["Gd", "1a", 0, 0, 0.4702], ["H", "1b", "1/3", "2/3", 0.4705], ["H", "1c", "2/3", "1/3", 0.9957], ["I", "1b", "1/3", "2/3", 0.8384], ["Cl", "1b", "1/3", "2/3", 0.1267], ["Cl", "1c", "2/3", "1/3", 0.3422], ["Cl", "1c", "2/3", "1/3", 0.5987]], "relaxed_in": "r²SCAN+rVV10", "starting_structure": "a calculated one from the Open Quantum Materials Database"}, "ground_state": {"method": "r²SCAN+rVV10", "program": "our DFT code", "energy_above_hull_meV_per_atom": 10, "magnetic_order": "antiferromagnetic"}, "notes_on_the_results": {"notes": ["Part of Gd 5d lies far down, among the s bands, which pull its lower mark down to −11.0 eV, and can pull its centre too, which comes out at −3.37 eV, so neither is given as a value."]}, "run_times": {"this_property": ["Our DFT code, r²SCAN+rVV10 single point with density of states (16 atoms, 84 k-points, 540-point k-mesh for the density of states, spin-polarised): 3.5 min on 16 vCPUs (Intel Xeon)."]}}